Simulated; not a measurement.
{"material": "amorphous La₀.₈Hf₀.₂O₁.₆ on InGaP₂", "family": "amorphous insulators on silicon, germanium and other cubic channels", "design": {"channel": "InGaP2", "host": "La", "guest": "Hf", "share": 0.2, "nitrogen": 0}, "what": "one cell of amorphous La₀.₈Hf₀.₂O₁.₆", "formula": "Hf7La28O56", "method": "Quenched from the melt with the learned potential PET-MAD, which also gave the vibrations, and relaxed with its cell in r²SCAN (our DFT code). The gap with vibrations is from one snapshot, so its difference from the gap at rest is noisy. A gap is at Γ. It passes over one filled level for every 20 anions, and up to as many empty ones that are spread over fewer than ten atoms. The optical permittivity is from r²SCAN in VASP.", "check_against_measurements": {"summary": "This method failed its check, against internal photoemission from one group on 12 channels and photoemission from seven groups on silicon. Between channels, a change in the insulator's conduction edge over the channel's valence edge was 0.68 eV off (root mean square), where 0.5 was allowed and predicting no change gives 0.70. A change of insulator was 0.69 eV off for electrons, against 0.64, and 0.87 for holes, against 0.92. Without silica, both were about twice as far off as predicting no change. Against internal photoemission, the conduction edges of insulators other than silica lay 0.5 eV too low on silicon, on average, and 0.5 eV too high on germanium. Barriers for holes were 0.7 eV too high on average, and Al₂O₃'s and HfO₂'s on silicon 0.9 to 2.3 eV too high. Nine of the alloy channels weren't compared, SiGe among them. The channel's gap, which the barrier for electrons subtracts, is unchecked, as are the density, the permittivity and the bonds.", "properties": {}}, "caveats": ["By our own rule, a cell is partly crystallised if its cations' strongest Bragg peak is over half a perfect crystal's. Glassy ones have 0.15 to 0.4 of it, and some lie between.", "The hybrid's gaps of these glasses can miss those of real films by about 2 eV either way. Silica's is 9.9 eV against a measured 8.9 (Afanas'ev and Stesmans, 2000)."], "quench_ps": 14.1, "partly_crystallised": true, "density_g_cm3": 6.884, "optical_permittivity_zz": 4.321, "gap_ev": {"r2scan": 3.979, "hse06": 4.981, "dielectric_dependent_pbe0": 5.562, "dielectric_dependent_pbe0_with_vibrations": 5.652}, "cations": {"Hf": {"anions_around": 5.714, "median_bond_angstrom": 2.091}, "La": {"anions_around": 6.929, "median_bond_angstrom": 2.494}}, "largest_force_left_ev_angstrom": 0.053, "structure_from_learned_potential": {"lattice_angstrom": [[11.308, 0.0, 0.0], [0.0, 11.308, 0.0], [0.0, 0.0, 11.308]], "sites_fractional": [["La", 0.9458, 0.2684, 0.5815], ["O", 0.7625, 0.1339, 0.983], ["O", 0.0236, 0.7545, 0.4796], ["Hf", 0.628, 0.7943, 0.315], ["La", 0.5207, 0.5191, 0.8864], ["O", 0.6408, 0.9916, 0.2632], ["La", 0.6429, 0.7407, 0.6838], ["O", 0.1701, 0.3974, 0.8986], ["O", 0.0891, 0.8083, 0.7416], ["O", 0.139, 0.2294, 0.4999], ["O", 0.1698, 0.5148, 0.1297], ["La", 0.3698, 0.2699, 0.3989], ["O", 0.5623, 0.2051, 0.827], ["O", 0.4564, 0.8312, 0.3308], ["La", 0.2254, 0.8211, 0.4773], ["La", 0.3316, 0.6962, 0.1457], ["O", 0.3701, 0.5447, 0.2878], ["La", 0.9079, 0.786, 0.8774], ["Hf", 0.1828, 0.0121, 0.0247], ["O", 0.746, 0.6551, 0.9204], ["O", 0.012, 0.5971, 0.812], ["La", 0.4343, 0.0128, 0.2076], ["O", 0.6927, 0.4156, 0.9667], ["O", 0.5151, 0.73, 0.8527], ["O", 0.1604, 0.143, 0.7395], ["O", 0.7314, 0.8981, 0.9322], ["O", 0.2015, 0.7077, 0.3152], ["Hf", 0.6132, 0.7754, 0.0011], ["La", 0.8312, 0.4792, 0.7978], ["La", 0.1303, 0.482, 0.3371], ["La", 0.3092, 0.7609, 0.7741], ["La", 0.5051, 0.9685, 0.523], ["O", 0.7319, 0.4104, 0.2568], ["O", 0.9266, 0.596, 0.2803], ["La", 0.4013, 0.0742, 0.8074], ["O", 0.4105, 0.4622, 0.7086], ["O", 0.969, 0.4951, 0.5951], ["La", 0.9399, 0.2414, 0.9846], ["La", 0.7136, 0.2134, 0.3549], ["La", 0.2614, 0.3179, 0.0727], ["O", 0.4821, 0.8714, 0.0713], ["O", 0.9665, 0.354, 0.3767], ["O", 0.6272, 0.625, 0.3595], ["La", 0.2329, 0.3814, 0.6894], ["O", 0.8576, 0.7293, 0.6714], ["O", 0.4462, 0.3911, 0.0299], ["O", 0.0981, 0.9793, 0.5619], ["O", 0.863, 0.1774, 0.1905], ["La", 0.8934, 0.92, 0.5044], ["La", 0.0346, 0.1689, 0.3035], ["O", 0.5207, 0.4026, 0.4458], ["O", 0.2165, 0.9003, 0.1506], ["O", 0.2544, 0.6517, 0.9427], ["O", 0.268, 0.4341, 0.4925], ["O", 0.5041, 0.2273, 0.229], ["O", 0.1058, 0.1615, 0.0887], ["Hf", 0.0273, 0.6595, 0.6363], ["La", 0.5987, 0.2499, 0.0278], ["La", 0.5379, 0.4663, 0.2253], ["La", 0.8108, 0.5538, 0.1071], ["O", 0.9076, 0.9915, 0.7128], ["O", 0.5391, 0.6265, 0.0828], ["O", 0.8684, 0.2712, 0.785], ["O", 0.5739, 0.1556, 0.4983], ["O", 0.9458, 0.9435, 0.2863], ["O", 0.9443, 0.4461, 0.9958], ["O", 0.3395, 0.1094, 0.0218], ["O", 0.5729, 0.9659, 0.7185], ["O", 0.322, 0.0503, 0.4161], ["O", 0.0185, 0.9885, 0.9357], ["La", 0.8019, 0.9876, 0.1339], ["Hf", 0.0793, 0.9835, 0.7601], ["Hf", 0.2303, 0.1006, 0.5694], ["La", 0.417, 0.5749, 0.4927], ["O", 0.6515, 0.5288, 0.7037], ["O", 0.9886, 0.6891, 0.0412], ["O", 0.7245, 0.7776, 0.1593], ["O", 0.8776, 0.1208, 0.4575], ["O", 0.3239, 0.9553, 0.6467], ["O", 0.3647, 0.2137, 0.632], ["La", 0.5725, 0.3235, 0.6318], ["Hf", 0.1024, 0.5517, 0.9676], ["O", 0.2114, 0.6537, 0.6101], ["La", 0.8098, 0.5088, 0.4258], ["O", 0.4547, 0.7513, 0.5972], ["La", 0.0268, 0.7662, 0.2327], ["La", 0.7344, 0.0707, 0.7951], ["O", 0.2411, 0.9434, 0.8706], ["O", 0.2119, 0.3, 0.2692], ["O", 0.7573, 0.3354, 0.5312], ["O", 0.6879, 0.8478, 0.4743]]}, "structure_after_r2scan": {"lattice_angstrom": [[11.218, -0.117, 0.143], [-0.117, 11.677, 0.103], [0.143, 0.103, 11.116]], "sites_fractional": [["La", 0.9477, 0.2759, 0.5767], ["O", 0.7578, 0.1348, 0.9863], ["O", 0.0248, 0.7658, 0.4717], ["Hf", 0.6195, 0.7936, 0.3169], ["La", 0.5166, 0.5269, 0.8854], ["O", 0.6328, 0.9858, 0.2694], ["La", 0.6457, 0.7432, 0.6797], ["O", 0.1587, 0.3927, 0.8968], ["O", 0.0922, 0.8051, 0.7412], ["O", 0.1435, 0.2203, 0.5012], ["O", 0.1679, 0.5024, 0.1249], ["La", 0.3688, 0.2707, 0.3982], ["O", 0.5641, 0.1994, 0.8241], ["O", 0.4443, 0.8281, 0.3381], ["La", 0.2362, 0.8246, 0.457], ["La", 0.3311, 0.6952, 0.1421], ["O", 0.366, 0.5496, 0.2929], ["La", 0.9099, 0.7819, 0.8772], ["Hf", 0.1823, 0.012, 0.0284], ["O", 0.7439, 0.6578, 0.9204], ["O", 0.0151, 0.5952, 0.805], ["La", 0.4316, 0.0112, 0.2075], ["O", 0.6868, 0.4199, 0.9555], ["O", 0.5152, 0.7337, 0.8562], ["O", 0.1677, 0.1291, 0.746], ["O", 0.7349, 0.8979, 0.9353], ["O", 0.1919, 0.7035, 0.3022], ["Hf", 0.6154, 0.7753, 0.0028], ["La", 0.8302, 0.4828, 0.7918], ["La", 0.1285, 0.4813, 0.336], ["La", 0.3107, 0.7637, 0.7683], ["La", 0.5174, 0.9757, 0.5196], ["O", 0.7282, 0.4197, 0.2578], ["O", 0.922, 0.5951, 0.2864], ["La", 0.4044, 0.0688, 0.8069], ["O", 0.4077, 0.4557, 0.7129], ["O", 0.9677, 0.5071, 0.5812], ["La", 0.9378, 0.2512, 0.9861], ["La", 0.7189, 0.2259, 0.355], ["La", 0.2573, 0.3155, 0.067], ["O", 0.4849, 0.8634, 0.0803], ["O", 0.9666, 0.3461, 0.3725], ["O", 0.6193, 0.6294, 0.3675], ["La", 0.2322, 0.3646, 0.6928], ["O", 0.8612, 0.7294, 0.6669], ["O", 0.4436, 0.3951, 0.03], ["O", 0.1035, 0.9761, 0.5629], ["O", 0.8614, 0.1789, 0.1928], ["La", 0.8974, 0.9235, 0.5068], ["La", 0.0355, 0.1672, 0.3035], ["O", 0.5189, 0.4027, 0.4475], ["O", 0.22, 0.9132, 0.1634], ["O", 0.2589, 0.6447, 0.9381], ["O", 0.2593, 0.4316, 0.4986], ["O", 0.5078, 0.2282, 0.2287], ["O", 0.1031, 0.1592, 0.0822], ["Hf", 0.0307, 0.6644, 0.6274], ["La", 0.5951, 0.2555, 0.0232], ["La", 0.5309, 0.4681, 0.2266], ["La", 0.8106, 0.557, 0.1089], ["O", 0.91, 0.9793, 0.722], ["O", 0.5396, 0.6271, 0.0872], ["O", 0.8755, 0.2779, 0.7855], ["O", 0.5796, 0.1601, 0.5025], ["O", 0.9457, 0.9489, 0.2864], ["O", 0.9371, 0.4488, 0.9941], ["O", 0.3424, 0.1082, 0.0204], ["O", 0.5809, 0.966, 0.7171], ["O", 0.3288, 0.0545, 0.411], ["O", 0.02, 0.971, 0.9455], ["La", 0.8001, 0.9905, 0.1371], ["Hf", 0.0829, 0.9744, 0.7647], ["Hf", 0.234, 0.094, 0.5691], ["La", 0.4151, 0.5715, 0.503], ["O", 0.6526, 0.5365, 0.6935], ["O", 0.9931, 0.6811, 0.0417], ["O", 0.7272, 0.7795, 0.1642], ["O", 0.8766, 0.1232, 0.4675], ["O", 0.3315, 0.9554, 0.6421], ["O", 0.3663, 0.2112, 0.6316], ["La", 0.5702, 0.3217, 0.6368], ["Hf", 0.1019, 0.5487, 0.9644], ["O", 0.2151, 0.6656, 0.5944], ["La", 0.7957, 0.5172, 0.4347], ["O", 0.4572, 0.7483, 0.5995], ["La", 0.0157, 0.7679, 0.237], ["La", 0.739, 0.0681, 0.7976], ["O", 0.2447, 0.937, 0.8761], ["O", 0.213, 0.3001, 0.2674], ["O", 0.7581, 0.3413, 0.5363], ["O", 0.689, 0.8456, 0.4721]]}, "run_times": ["r²SCAN and HSE06 on the channel's crystal in our DFT code (8 atoms): 85 s on 16 vCPUs (Intel Xeon).", "melt, quench and vibrations of the glass with PET-MAD, 6 runs (91 atoms): 1,328 to 1,493 s each on 4 vCPUs (AMD EPYC).", "r²SCAN relaxation of the glass in our DFT code, 6 runs (91 atoms): 168 to 348 s each on 16 vCPUs (AMD EPYC, Intel Xeon).", "levels of the glass in our DFT code, once with HSE06 and twice with dielectric-dependent PBE0, 6 runs (91 atoms): 283 to 843 s each on 16 vCPUs (AMD EPYC, Intel Xeon).", "melt and quench of the insulator on the channel with PET-MAD, 10 runs (217 atoms): 560 to 1,359 s each on 16 vCPUs (AMD EPYC, Intel Xeon).", "r²SCAN relaxation of the stack in our DFT code, 10 runs (217 atoms): 222 to 505 s each on 16 vCPUs (AMD EPYC, Intel Xeon)."]}